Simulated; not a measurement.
{"formula": "Rb2NaMnO4", "space_group": "P2_1/m", "property": "surface energy and band edges", "of": {"face": "(1 0 -1)", "termination": "Rb, with O at 0.36 Å beneath it as cut"}, "method": {"name": "r²SCAN+U (U = 1.7 eV on Mn) on a slab, with HSE06 for the band edges that are marked so", "program": "dft", "known_error": "Magnets with a gap are untested, and on ten faces of other crystals ionisation energies were on average 0.8 eV too low in r²SCAN and 0.4 eV off in HSE06, and up to 1.7 and 1.1 too low. No slab in those tests had a U."}, "notes": ["The slab was started in the crystal's magnetic order, and no other was tried at the face.", "The band edges are the crystal's own, and leave out the face's states in the gap.", "The moments are sizes, for each element's outermost atoms, however deep those lie. Each is within a sphere whose radius is about 0.4 of its atom's shortest bond, so a change in that bond at the face changes the value by that alone.", "The cut breaks 20.9 Rb–O (2.95 to 3.51 Å) and 3.5 Na–O (2.26 Å) bonds per nm², for the two new faces together.", "In the slab's middle, the orbitals that have a U started from the crystal's own filling. Near its faces they went on from a thinner slab's, which had started from that too. The free atoms were slightly shaken. The outer ions' other fillings weren't searched, and one may lie lower.", "The slab is bare and stoichiometric. A learned potential (PET-OMat) chose its cut and starting positions, from which r²SCAN+U relaxed it, with its middle held. A reconstruction may have been missed.", "The remaining notes are on the crystal's structure and ground state.", "In our tests on oxides, the gap in r²SCAN with a U missed measured ones by 0.5 eV on average, and was about as often too wide as too narrow.", "r²SCAN+U can choose the wrong magnetic order, or give one to a crystal that really has none."], "caution": "Some of these results are doubtful; see the notes after them.", "structure": {"cell": {"a": 5.903, "b": 5.963, "c": 7.869, "beta": 92.45}, "sites": [["Rb", "2e", 0.1298, 0.25, 0.1749], ["Rb", "2e", 0.6953, 0.25, 0.489], ["Na", "2e", 0.6205, 0.25, 0.9702], ["Mn", "2e", 0.2015, 0.25, 0.7446], ["O", "2e", 0.2002, 0.25, 0.5307], ["O", "2e", 0.9338, 0.25, 0.8145], ["O", "4f", 0.3423, 0.0218, 0.8242]], "relaxed_in": "r²SCAN+U (U = 1.7 eV on Mn)", "starting_structure": "a measured one from the Crystallography Open Database", "slab": {"atoms": 80, "thickness_A": 24.1, "surface_cell": {"a": 5.96, "b": 9.63, "gamma": 90.0}}}, "values": {"surface_energy_J_per_m2": 0.31, "ionisation_energy_eV": 3.17, "electron_affinity_eV": 0.95, "ionisation_energy_hse06_eV": 4.15, "electron_affinity_hse06_eV": 0.52, "gap_at_face_eV": 2.11, "filled_surface_states_above_valence_top_eV": 0.1, "tensile_surface_stress_averaged_over_directions_N_per_m": 0.3, "outer_atoms_move_out_from_slab_middle_A": {"Rb": -0.14}, "moment_within_spheres_of_topmost_atoms_μB": {"Mn": 1.54}, "their_moment_within_spheres_in_the_crystal_μB": {"Mn": 1.54}}, "ground_state": {"method": "r²SCAN+U", "program": "dft", "energy_above_hull_meV_per_atom": 0, "magnetic_order": "ferromagnetic", "kind_of_order_is_decided_in_this_method": false}, "notes_on_the_results": {"notes": ["In HSE06 the crystal and the slab may have their open shells in different states, so its band edges are less sure.", "The remaining notes are on the crystal's structure and ground state.", "The magnetic order is undecided, since the lowest states are too close to rank with confidence.", "The gap depends on the order: in r²SCAN+U and on the same k-points, another state, with opposed spins and no net moment, has a gap that is 0.18 eV wider."]}, "run_times": {"this_property": ["The learned potential PET-OMat, first guess at the structure, which DFT may not use (16 atoms): 11 s on 4 vCPUs (AMD EPYC).", "The learned potential PET-OMat, screening and relaxations of candidate slabs, 3 runs (at most 96 atoms): from 60 s (1 face) to 6.9 min (15 faces) on 16 vCPUs (Intel Xeon), summing to 9.0 min.", "r²SCAN+U relaxation in a fixed cell, 9 runs (spin-polarised): from 22 s (16 atoms, 60 k-points, 5 steps) to 2.5 min (80 atoms, 6 k-points, cell with vacuum, 6 steps) on 16 vCPUs (AMD EPYC), summing to 9.0 min.", "r²SCAN+U single point, 3 runs (16 atoms, 60 k-points, spin-polarised): 14 to 26 s each on 4 vCPUs (AMD EPYC), summing to 59 s.", "r²SCAN+U single point, 9 runs (spin-polarised, cell with vacuum): from 17 s (32 atoms, 6 k-points) to 1.9 min (80 atoms, 12 k-points) on 16 vCPUs (AMD EPYC), summing to 7.5 min.", "r²SCAN+U single point with band energies, 3 runs (12 k-points, spin-polarised, cell with vacuum): from 2.0 min (48 atoms, bands at 29 k-points) to 4.2 min (80 atoms, bands at 22 k-points) on 16 vCPUs (AMD EPYC), summing to 8.2 min.", "r²SCAN+U single point with band energies (16 atoms, 30 k-points, bands at 1 k-point, spin-polarised): 17 s on 4 vCPUs (AMD EPYC).", "HSE06 single point with band energies (16 atoms, 30 k-points, bands at 7 k-points, spin-polarised): 43 s on 16 vCPUs (AMD EPYC).", "HSE06 single point, 3 runs (6 k-points, spin-polarised, cell with vacuum): from 21 min (32 atoms) to 76 min (48 atoms) on 16 vCPUs (AMD EPYC), summing to 2.0 h.", "Together these used 42 vCPU-hours.", "These runs were for 3 cuts of its faces together."]}}